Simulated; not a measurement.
{"formula": "BaSi7N10", "space_group": "Pc", "property": "core-level shift in X-ray photoemission", "of": {"line": "Si 2p", "reference": "silicon, in space group 227"}, "method": {"name": "r²SCAN without spin–orbit coupling, with a core electron taken out of one atom in a supercell of 72 atoms, and the valence electrons relaxed (ΔSCF). Our own script subtracts the reference crystal's result", "program": "VASP 6.6.1, with our DFT code and pydefect 0.10.1 for a charged supercell's images", "known_error": "In our tests on 31 lines of mostly covalent crystals with a gap and no oxygen or halogen, it missed the measured shifts by 0.3 eV on average, usually too high, and by about 0.9 in diamond, AlN and ZnS, while in ionic oxides most shifts were about 1 eV too high."}, "notes": ["The hole leaves the supercell charged. The screening part includes a correction of +0.53 eV for its periodic images, with the electrons' permittivity of 4.0 to 4.1 that our DFT code gives in r²SCAN.", "Counted from the valence band's top, as the known error's measurements of such crystals are too, a shift tells as much of that top as of the atom's charge. Counted from the Fermi level, as most spectra are, the line would lie higher by up to that top's real distance from the conduction band. The top is r²SCAN's, whose error differs between kinds of state, so a small shift between two crystals with unlike tops may be the functional's.", "The reference is counted from its valence band's top, so the shift is higher than it would be from its Fermi level, by up to its gap. The reference's hole is corrected for its periodic images, and that is subtracted with it.", "The sites of Si are numbered as the structure lists them, and a value without a site is the mean over its atoms.", "A positive shift is a higher binding energy than the reference's. The initial-state part is from the level's depth in the ground state, and the screening part is positive where the hole is screened less well than in the reference. Satellites, vibrations and surfaces are left out.", "The level's depth is from the crystal's own cell, and the screening part from two runs of the supercell with the same settings, with the hole and without. There the hole's atom is a species of its own, and the others may have softer PAW files.", "The reference was calculated at its measured structure.", "The remaining notes are on the crystal's structure and ground state.", "The gap in r²SCAN is typically 20 to 30% too narrow, by our tests."], "structure": {"cell": {"a": 6.873, "b": 6.718, "c": 9.626, "beta": 106.22}, "sites": [["Ba", "2a", 0.0003, 0.0947, 0.0009], ["Si", "2a", 0.1103, 0.3759, 0.3648], ["Si", "2a", 0.2932, 0.3655, 0.6798], ["Si", "2a", 0.4202, 0.0269, 0.3442], ["Si", "2a", 0.476, 0.3713, 0.9851], ["Si", "2a", 0.603, 0.0276, 0.6563], ["Si", "2a", 0.6635, 0.3814, 0.2888], ["Si", "2a", 0.8508, 0.3939, 0.5996], ["N", "2a", 0.0718, 0.3885, 0.5407], ["N", "2a", 0.2154, 0.159, 0.3417], ["N", "2a", 0.2559, 0.4156, 0.8487], ["N", "2a", 0.3913, 0.1324, 0.6963], ["N", "2a", 0.4616, 0.4629, 0.1487], ["N", "2a", 0.5137, 0.1171, 0.0003], ["N", "2a", 0.6379, 0.1307, 0.307], ["N", "2a", 0.6744, 0.4996, 0.9486], ["N", "2a", 0.8009, 0.1678, 0.6546], ["N", "2a", 0.881, 0.4223, 0.2352]], "relaxed_in": "r²SCAN", "starting_structure": "a calculated one from the Materials Project"}, "values": {"binding_energy_from_the_valence_band_top_eV": 99.96, "binding_energy_shift_eV": 1.17, "initial_state_part_eV": -0.38, "screening_part_eV": 1.56, "binding_energy_from_the_valence_band_top_by_site_eV": {"Si1": 100.02, "Si2": 100.1, "Si3": 99.73, "Si4": 100.23, "Si5": 99.66, "Si6": 99.99, "Si7": 100.0}, "binding_energy_shift_by_site_eV": {"Si1": 1.23, "Si2": 1.31, "Si3": 0.94, "Si4": 1.44, "Si5": 0.87, "Si6": 1.2, "Si7": 1.21}, "initial_state_part_by_site_eV": {"Si1": -0.33, "Si2": -0.27, "Si3": -0.58, "Si4": -0.13, "Si5": -0.66, "Si6": -0.38, "Si7": -0.34}, "screening_part_by_site_eV": {"Si1": 1.56, "Si2": 1.58, "Si3": 1.52, "Si4": 1.57, "Si5": 1.53, "Si6": 1.58, "Si7": 1.55}, "counted_from": "the valence band's top", "reference_counted_from": "the valence band's top"}, "ground_state": {"method": "r²SCAN", "program": "our DFT code", "energy_above_hull_meV_per_atom": 0, "magnetic_order": "none"}, "run_times": {"this_property": ["Our DFT code, r²SCAN DFPT permittivity and Born charges with their ground state (36 atoms, 24 k-points, further k-points of its own for the field's response): 26 s on 16 vCPUs (AMD EPYC).", "Our DFT code, r²SCAN DFPT permittivity and Born charges with their ground state (2 atoms, 9×9×9 k-mesh, further k-points of its own for the field's response): 3 s on 4 vCPUs (AMD EPYC).", "pydefect, image-charge correction, 2 runs: 2 s each on 4 vCPUs.", "Its runs, timed or not, include those on its reference."]}}